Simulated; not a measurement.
{"formula": "LaYTe3", "space_group": "Cmcm", "property": "self-trapping of a carrier as a small polaron", "of": {"carrier": "hole"}, "method": {"name": "r²SCAN+rVV10 supercell at one k-point, searched from several distortions in PBEsol, with the carrier's self-interaction avoided by taking its energy from an orbital of the distorted, neutral cell and its forces from a run with a twentieth of it", "program": "VASP 6.6.1, with our DFT code for the permittivities", "known_error": "In 34 cases in oxides and halides, of which only three were free holes, it agreed with measurement on whether a carrier traps itself."}, "notes": ["A starting distortion around a single atom was calculated for Te, and for no other element.", "The values leave out spin–orbit coupling.", "The remaining notes are on the crystal's structure and ground state.", "With spin–orbit coupling a gap in r²SCAN+rVV10 is usually too narrow, so it needn't be nearer the real one than the gap without."], "caution": "The crystal's structure or ground state is in some doubt; see the notes after the results.", "structure": {"cell": {"a": 4.362, "b": 14.216, "c": 10.85}, "sites": [["La", "4c", 0, 0.25, 0.25], ["Y", "4a", 0, 0, 0], ["Te", "4c", 0, 0.9134, 0.25], ["Te", "8f", 0, 0.3549, 0.562]], "relaxed_in": "r²SCAN+rVV10", "starting_structure": "a calculated one from the Alexandria database"}, "values": {"trapping_energy_eV": 0.0}, "ground_state": {"method": "r²SCAN+rVV10", "program": "our DFT code", "energy_above_hull_meV_per_atom": 5, "magnetic_order": "none"}, "notes_on_the_results": {"notes": ["The supercell has 50 atoms, and its images lie 10.9 Å apart. In that cell, at one mean-value k-point, away from Γ, VASP relaxed four starting distortions with PBEsol, in which none bound the hole, and then the likeliest of them with r²SCAN+rVV10. In r²SCAN+rVV10, at that k-point, the undistorted cell's highest filled orbital is 85% on Te and 10% on Y, counting only what lies within spheres about the atoms.", "No self-trapped hole was found. From the likeliest starting structure it spread too far to count as localised in both functionals, even when the forces that it exerts on the atoms were artificially increased. So the trapping energy is given as 0. A large polaron, wider than the cell, isn't ruled out.", "The remaining notes are on the crystal's structure and ground state.", "In r²SCAN+rVV10, a gap as narrow as this crystal's is often half the real one, or less."]}, "run_times": {"this_property": ["Our DFT code, r²SCAN single point, 2 runs (10 atoms): 12 s (48 k-points) and 18 s (108 k-points) on 4 vCPUs (AMD EPYC).", "Our DFT code, r²SCAN single point with band energies (10 atoms, 80 k-points, bands at 102 k-points): 14 s on 16 vCPUs (AMD EPYC).", "Our DFT code, r²SCAN single point with band energies (10 atoms, 80 k-points, bands at 19 k-points): 16 s on 4 vCPUs (AMD EPYC).", "Our DFT code, r²SCAN DFPT Γ-point phonons, permittivity and Born charges with their ground state (10 atoms, 108 k-points, further k-points of its own for the field's response): 1.9 min on 16 vCPUs (AMD EPYC).", "pydefect, finite-size charge corrections: 3 s on 4 vCPUs (Intel Xeon)."]}}